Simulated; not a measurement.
{"formula": "La12ScIn3", "space_group": "P4/mmm", "property": "electric field gradients and quadrupole couplings", "method": {"name": "r²SCAN", "program": "dft", "known_error": "In our tests on 74 crystals, none a known magnet or with a U, 83 quadrupole couplings lay typically 10% from the measured ones, but small ones can be far off, and in four salts with nearly degenerate d orbitals Fe's Mössbauer splittings were mostly 1.6 to 3 times too large."}, "notes": ["Spin–orbit coupling is left out, which can move the gradients at and beside In. In our tests it moved some heavy elements' by next to nothing, and Bi's in Bi₂Se₃ by over half.", "The remaining notes are on the crystal's structure and ground state.", "r²SCAN can give a metal moments that are too large, or that the real one lacks, and can choose the wrong order."], "caution": "Some of these results are doubtful; see the notes after them.", "structure": {"cell": {"a": 5.099, "c": 20.455}, "sites": [["La", "1a", 0, 0, 0], ["La", "1b", 0, 0, 0.5], ["La", "2g", 0, 0, 0.2513], ["La", "4i", 0, 0.5, 0.1274], ["La", "4i", 0, 0.5, 0.376], ["Sc", "1c", 0.5, 0.5, 0], ["In", "1d", 0.5, 0.5, 0.5], ["In", "2h", 0.5, 0.5, 0.2535]], "relaxed_in": "r²SCAN", "starting_structure": "a calculated one from the Alexandria database"}, "values": {"sites": null}, "ground_state": {"method": "r²SCAN", "program": "dft", "energy_above_hull_meV_per_atom": 22, "magnetic_order": "ferrimagnetic"}, "notes_on_the_results": {"notes": ["The run for the nuclei lost most of the crystal's weak moments, so its values aren't those of the magnetic state.", "The gradients are for atoms at rest. Vzz is the tensor's principal value of largest size, in 10²¹ V/m², and η its asymmetry. C_Q is the size of eQVzz/h, for ¹¹⁵In, which has spin 9/2 and Q = +772 mb (Stone, IAEA, INDC(NDS)-0833, 2021). A site's number counts its element's sites in the structure's order. None is given as a value, since a gradient at In didn't settle.", "The gradient at In1 didn't settle, since its Vzz of about −0.48 changes by 0.15 on a coarser mesh of k-points.", "At In2, Vzz = +1.46 along c and η = 0.01, so ¹¹⁵In has C_Q = 27.3 MHz and its highest NQR line at 4.55 MHz. A coarser mesh of k-points changes it by 8%.", "Vzz at other sites: La1 +8.52, La2 +14.1, La3 +14.4, La4 +11.7, La5 +15.5, Sc −0.64.", "At another element's site that isn't called unsure, a coarser mesh of k-points may change the gradient by up to a quarter, or by 0.04 × 10²¹ V/m² where it is small."]}, "run_times": {"this_property": ["r²SCAN single point with electric field gradients, 2 runs (32 atoms, spin-polarised): 5.8 min (49 k-points) and 6.7 min (100 k-points) on 16 vCPUs (AMD EPYC).", "r²SCAN single point, 2 runs (32 atoms, 243 k-points, spin-polarised): 11 to 13 min each on 16 vCPUs (AMD EPYC).", "Together these used 9.8 vCPU-hours."]}}